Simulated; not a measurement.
{"formula": "Zn8Se7S", "space_group": "F-43m", "property": "phonon-limited carrier mobility", "of": {"carriers": "electrons"}, "method": {"name": "Iterated Boltzmann equation with all phonons and electron–phonon matrix elements in PBEsol at the structure given, dipoles and quadrupoles included, on bands that our own script fitted to HSE06's, without spin–orbit coupling", "program": "ABINIT 10.8.3, and our DFT code for HSE06's bands", "known_error": "It leaves out defects, dopants and two-phonon scattering, and in our tests on ten mobilities it gave 0.7 to 3.2 times the measured value, and typically 1.7 times."}, "notes": ["The mobility is the ordered model's. Order can split the bands' edges, and scattering by disorder is left out, so the disordered alloy's may be several times lower.", "The permittivities are PBEsol's, with its gap widened by 1.25 eV, as much as HSE06 widens it between PBEsol's edges. 1/ε∞ − 1/ε₀, together with the polar phonons' energy, sets how strongly those of long wavelength scatter. The polar phonons that scatter most may lie below the highest. At shorter wavelengths the scattering keeps more of PBEsol's own screening.", "The remaining notes are on the crystal's structure and ground state.", "The gap in r²SCAN is typically 20 to 30% too narrow, by our tests."], "caution": "Some of these results are doubtful; see the notes after them.", "values": {"drift_mobility_300K_cm2_per_V_s": 680, "weighted_mobility_300K_cm2_per_V_s": 37, "diffusion_coefficient_300K_cm2_per_s": 18, "momentum_relaxation_time_300K_fs": 59, "acoustic_branches_share_of_resistance_to_nearest_5_percent": 0, "conductivity_mass_300K_in_electron_masses": 0.15, "density_of_states_mass_of_all_valleys_300K_in_electron_masses": 0.14, "effective_density_of_states_300K_1e19_per_cm3": 0.14, "modelled_seebeck_coefficient_at_1e18_per_cm3_300K_microvolt_per_K": -220, "modelled_highest_power_factor_300K_microwatt_per_cm_K2": 5.1, "electronic_permittivity": 6.0, "static_permittivity": 9.2, "highest_phonon_energy_meV": 36}, "structure": {"cell": {"a": 11.264}, "sites": [["Zn", "16e", 0.1252, 0.1252, 0.1252], ["Zn", "16e", 0.6216, 0.6216, 0.6216], ["Se", "4a", 0, 0, 0], ["Se", "24g", 0.5006, 0.25, 0.25], ["S", "4b", 0.5, 0.5, 0.5]], "relaxed_in": "r²SCAN", "starting_structure": "an ordered model of a disordered alloy, made by putting other elements into a structure from the Materials Project or the Crystallography Open Database and relaxing it with the learned potential PET-OMat"}, "ground_state": {"method": "r²SCAN", "program": "our DFT code", "energy_above_hull_meV_per_atom": 5, "magnetic_order": "none"}, "notes_on_the_results": {"notes": ["The electrons lie in one valley at Γ.", "The Seebeck coefficient and the power factor are from a model with these carriers alone, in which the conductivity is a power of the energy, fitted to the Boltzmann equation's solution. The power factor is the highest within the doping that the model covers, at about 2 × 10¹⁸ per cm³. The model leaves out scattering by dopants, screening by their carriers, and phonon drag. In our tests on 19 samples of seven crystals, within the doping that it covers, the model gave 0.3 to 1.4 times the measured Seebeck coefficients, and typically 0.8 times. It gave 1.2 to 6 times four measured power factors.", "With PBEsol's own bands (conductivity mass 0.11 mₑ) and electronic permittivity (7.3), the mobility would be about 2.1 times as high. With a third as many wavevectors for the carriers, the mobility is 16% higher, so a finer mesh would probably lower it further.", "PBEsol's direct gap at the edge is only 1.22 eV, so it mixes the valence and conduction states too much, which tends to make the mobility too high."]}, "run_times": {"this_property": ["ABINIT, PBEsol search for band valleys with its ground state (16 atoms): 37 min on 32 vCPUs (AMD EPYC).", "ABINIT, PBEsol DFPT electron–phonon coupling with its ground state and iterative Boltzmann mobilities (16 atoms, 2×2×2 q-mesh, k-meshes up to 68×68×68 near the band edge): 7.5 h on 60 vCPUs (AMD EPYC)."]}}